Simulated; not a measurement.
{"formula": "LaZnIn4", "space_group": "P2_1/m", "property": "electric field gradients and quadrupole couplings", "method": {"name": "r²SCAN", "program": "dft", "known_error": "In our tests on 74 crystals, 83 quadrupole couplings of various elements lay typically 10% from the measured ones, and within 25% four times in five, though small ones can be far off."}, "notes": ["The gradients are for atoms at rest. Vzz is the tensor's principal value of largest size. A coupling is the size of eQVzz/h, for the isotope's tabulated quadrupole moment Q (Stone, IAEA, INDC(NDS)-0833, 2021). A site's number counts its element's sites in the structure's order.", "Spin–orbit coupling is left out, which can move the gradients at and beside In. In our tests it moved some heavy elements' by next to nothing, and Bi's in Bi₂Se₃ by over half."], "caution": "Some of these results are doubtful; see the notes after them.", "values": {"sites": {"La": {"Vzz_1e21_V_per_m2": -3.1, "asymmetry": 0.13, "isotope": "139La", "quadrupole_coupling_size_MHz": 15.4, "highest_NQR_line_MHz": 3.3}, "Zn": {"Vzz_1e21_V_per_m2": -0.62, "asymmetry": 0.14, "isotope": "67Zn", "quadrupole_coupling_size_MHz": 1.83, "highest_NQR_line_MHz": 0.547}, "In1": {"Vzz_1e21_V_per_m2": 8.61, "asymmetry": 0.27, "Vzz_axis": "at 45° to its shortest bond (to In)", "isotope": "115In", "quadrupole_coupling_size_MHz": 161, "highest_NQR_line_MHz": 26.6}, "In2": {"Vzz_1e21_V_per_m2": 6.98, "asymmetry": 0.25, "Vzz_axis": "along a", "isotope": "115In", "quadrupole_coupling_size_MHz": 130, "highest_NQR_line_MHz": 21.6}, "In3": {"Vzz_1e21_V_per_m2": -6.26, "asymmetry": 0.64, "Vzz_axis": "towards a neighbouring In", "isotope": "115In", "quadrupole_coupling_size_MHz": 117, "highest_NQR_line_MHz": 18.8}}}, "structure": {"cell": {"a": 4.554, "b": 7.367, "c": 9.189, "beta": 104.09}, "sites": [["La", "2e", 0.3882, 0.25, 0.7762], ["Zn", "2e", 0.7303, 0.25, 0.4607], ["In", "2a", 0, 0, 0], ["In", "2e", 0.5725, 0.25, 0.1464], ["In", "4f", 0.1809, 0.0488, 0.361]], "relaxed_in": "r²SCAN", "starting_structure": "a calculated one from the Alexandria database"}, "ground_state": {"method": "r²SCAN", "program": "dft", "energy_above_hull_meV_per_atom": 52, "magnetic_order": "none"}, "notes_on_the_results": {"notes": ["At In2, a coarser mesh of k-points changes the gradient by 6%.", "By Löwdin's projections, In1's p orbital along the axis of Vzz holds 0.55 electrons, and the two across it 0.68 each on average; In2's p orbital along the axis of Vzz holds 0.58 electrons, and the two across it 0.71 each on average; In3's p orbital along the axis of Vzz holds 0.83 electrons, and the two across it 0.75 each on average. These counts move charge from anions to cations, so they compare only between sites with like neighbours, and to about 0.03 electron. In our tests an imbalance of under 0.2 electron followed the gradient poorly.", "At La and Zn, a coarser mesh of k-points may change the gradient by up to a quarter, or by 0.04 × 10²¹ V/m² where it is small.", "The remaining notes are on the crystal's structure and ground state.", "The crystal's structure is within 0.1 Å of space group Cmcm."]}, "run_times": {"this_property": ["r²SCAN single point with electric field gradients, 2 runs (12 atoms): 20 s (330 k-points) and 30 s (660 k-points) on 16 vCPUs (AMD EPYC).", "r²SCAN single point (12 atoms, 330 k-points): 31 s on 16 vCPUs (AMD EPYC).", "Together these used 22 vCPU-minutes."]}}